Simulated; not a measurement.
{"formula": "Ca2Ni17", "space_group": "R-3m", "property": "magnetic ground state among collinear orders", "method": {"name": "r²SCAN", "program": "dft", "known_error": "On metals of V to Ni other than oxides and halides in our tests, it told rightly whether a magnet has a net moment or is an antiferromagnet in 82 of 96, made strong magnets' net moments 14% too large on average, and gave moments to 13 of 22 that have no magnetic order. Its competing phases and elements may have used any of our builds. Put on one zero, their energies agreed within 0.13 meV per atom in nine of ten, but about one magnetic run in fifty ended in another state."}, "notes": ["The moments are spins alone, and a site's is that within a sphere whose radius is about 0.4 of its atom's shortest bond.", "A label such as Ni1 counts that element's sites, in the structure's order.", "Moments that are too large can reverse the polarisation's sign, as they do in iron.", "In our tests r²SCAN made most magnetic metals' net moments too large, a few by over half. A weak moment can be several times too large, and even a large one may not be real."], "caution": "Some of these results are doubtful; see the notes after them.", "structure": {"cell": {"a": 8.25, "c": 11.95}, "sites": [["Ca", "6c", 0, 0, 0.3425], ["Ni", "6c", 0, 0, 0.0976], ["Ni", "9d", 0.5, 0, 0.5], ["Ni", "18f", 0.2897, 0, 0], ["Ni", "18h", 0.165, 0.835, 0.1786]], "relaxed_in": "r²SCAN", "starting_structure": "a calculated one from the Alexandria database"}, "values": {"magnetic_order": "ferromagnetic", "kind_of_order_is_decided_in_this_method": true, "net_moment_μB_per_formula_unit": 10.29, "magnetisation_T": 0.51, "site_moments_μB": {"Ca": -0.07, "Ni1": 0.74, "Ni2": 0.66, "Ni3": 0.73, "Ni4": 0.67}, "spin_polarisation_at_fermi_level_percent": -67, "list_of_orders": [{"order": "parallel spins", "energy_meV_per_magnetic_atom": 0}, {"order": "spins opposed in all of the Ni1–Ni1 pairs at 2.33 Å and all of the Ni3–Ni3 pairs at 2.39 Å (0.3 to 0.7 μB on Ni)", "energy_meV_per_magnetic_atom": 51}, {"order": "spins opposed in all of the Ni1–Ni1 pairs at 2.33 Å and none of the Ni3–Ni3 pairs at 2.39 Å (0.4 to 0.7 μB on Ni)", "energy_meV_per_magnetic_atom": 52}]}, "ground_state": {"method": "r²SCAN", "program": "dft", "energy_above_hull_meV_per_atom": 14}, "notes_on_the_results": {"notes": ["By their coarse meshes of k-points, the list's energies can be several meV off.", "The polarisation is averaged over about 0.1 eV, and is negative since it favours the minority spin.", "This is the lowest state found from 13 collinear starts. The list's distances and energies, per Ni, are from rougher runs with fewer k-points, on the structure relaxed from parallel spins. With the two compared states relaxed and with the full k-points, the best other state lies 48 meV per Ni higher. The list leaves out the state without moments, which lies at +75."]}}